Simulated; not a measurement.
{"formula": "Sr5(BO3)3Br", "space_group": "C222_1", "property": "infrared spectrum", "method": {"name": "r²SCAN, from the harmonic vibrations at Γ and the Born charges", "program": "dft", "known_error": "In our tests of r²SCAN on 200 measured infrared and Raman lines of 41 crystals, half of the frequencies were within 1.6% and nine in ten within 7%, soft ones worst, but no intensity was compared with a measurement."}, "notes": ["By symmetry, the optical modes are 24A, seen in Raman spectra alone; and 29B1 + 26B2 + 26B3, seen in both Raman and infrared spectra.", "Only a few kinds of bond are examined in naming a mode's motion, so it may also stretch others.", "The lines are at their harmonic, transverse frequencies. Stability away from Γ wasn't calculated. Intensities are areas, averaged over directions and for a mole of the formula as it's written. A relative one has the largest as 100, and is null where symmetry forbids the line. Brackets give the direction of the field that is absorbed. Only the main shares of the kinetic energy are given.", "The remaining notes are on the crystal's structure and ground state.", "The gap in r²SCAN is typically 20 to 30% too narrow, by our tests."], "values": {"infrared_active_lines": 81, "strongest_line_cm-1": 1195, "its_intensity_km_per_mol": 2846, "total_intensity_km_per_mol": 11558, "highest_polar_longitudinal_frequency_cm-1": 1354, "lines": [{"frequency_cm-1": 57, "symmetry": "B2 (∥ b)", "relative_intensity": 2, "raman_active": true, "kinetic_energy": "Sr 40%, O 37%, Br 24%"}, {"frequency_cm-1": 64, "symmetry": "B1 (∥ c)", "relative_intensity": 0, "raman_active": true, "kinetic_energy": "Sr 60%, O 24%"}, {"frequency_cm-1": 68, "symmetry": "B3 (∥ a)", "relative_intensity": 0, "raman_active": true, "kinetic_energy": "Sr 63%, Br 24%"}, {"frequency_cm-1": 78, "symmetry": "B1 (∥ c)", "relative_intensity": 0, "raman_active": true, "kinetic_energy": "Sr 72%, O 24%"}, {"frequency_cm-1": 81, "symmetry": "B1 (∥ c)", "relative_intensity": 0, "raman_active": true, "kinetic_energy": "Sr 69%, Br 24%"}, {"frequency_cm-1": 82, "symmetry": "B3 (∥ a)", "relative_intensity": 0, "raman_active": true, "kinetic_energy": "Sr 62%, O 26%"}, {"frequency_cm-1": 84, "symmetry": "A", "relative_intensity": null, "raman_active": true, "kinetic_energy": "Br 79%, Sr 19%"}, {"frequency_cm-1": 85, "symmetry": "B2 (∥ b)", "relative_intensity": 0, "raman_active": true, "kinetic_energy": "Sr 65%, Br 17%, O 16%"}, {"frequency_cm-1": 92, "symmetry": "B1 (∥ c)", "relative_intensity": 3, "raman_active": true, "kinetic_energy": "Sr 89%"}, {"frequency_cm-1": 92, "symmetry": "B2 (∥ b)", "relative_intensity": 0, "raman_active": true, "kinetic_energy": "Sr 55%, Br 22%, O 22%"}, {"frequency_cm-1": 95, "symmetry": "A", "relative_intensity": null, "raman_active": true, "kinetic_energy": "Sr 82%"}, {"frequency_cm-1": 95, "symmetry": "B1 (∥ c)", "relative_intensity": 0, "raman_active": true, "kinetic_energy": "Sr 83%"}, {"frequency_cm-1": 98, "symmetry": "B3 (∥ a)", "relative_intensity": 1, "raman_active": true, "kinetic_energy": "Sr 87%"}, {"frequency_cm-1": 102, "symmetry": "A", "relative_intensity": null, "raman_active": true, "kinetic_energy": "Sr 86%"}, {"frequency_cm-1": 104, "symmetry": "B3 (∥ a)", "relative_intensity": 0, "raman_active": true, "kinetic_energy": "Br 60%, Sr 32%"}, {"frequency_cm-1": 110, "symmetry": "B3 (∥ a)", "relative_intensity": 0, "raman_active": true, "kinetic_energy": "Sr 82%"}, {"frequency_cm-1": 110, "symmetry": "B1 (∥ c)", "relative_intensity": 0, "raman_active": true, "kinetic_energy": "Br 59%, Sr 34%"}, {"frequency_cm-1": 118, "symmetry": "B2 (∥ b)", "relative_intensity": 0, "raman_active": true, "kinetic_energy": "Sr 67%, O 20%"}, {"frequency_cm-1": 123, "symmetry": "A", "relative_intensity": null, "raman_active": true, "kinetic_energy": "Sr 78%, O 16%"}, {"frequency_cm-1": 124, "symmetry": "B2 (∥ b)", "relative_intensity": 0, "raman_active": true, "kinetic_energy": "Sr 87%"}, {"frequency_cm-1": 132, "symmetry": "A", "relative_intensity": null, "raman_active": true, "kinetic_energy": "Sr 79%"}, {"frequency_cm-1": 133, "symmetry": "B1 (∥ c)", "relative_intensity": 0, "raman_active": true, "kinetic_energy": "Sr 81%"}, {"frequency_cm-1": 140, "symmetry": "B3 (∥ a)", "relative_intensity": 0, "raman_active": true, "kinetic_energy": "Sr 61%, O 31%"}, {"frequency_cm-1": 141, "symmetry": "B2 (∥ b)", "relative_intensity": 0, "raman_active": true, "kinetic_energy": "Sr 75%, O 18%"}, {"frequency_cm-1": 147, "symmetry": "B1 (∥ c)", "relative_intensity": 0, "raman_active": true, "kinetic_energy": "Sr 52%, O 28%, Br 17%"}, {"frequency_cm-1": 149, "symmetry": "B2 (∥ b)", "relative_intensity": 0, "raman_active": true, "kinetic_energy": "Sr 67%, O 31%"}, {"frequency_cm-1": 152, "symmetry": "A", "relative_intensity": null, "raman_active": true, "kinetic_energy": "Sr 54%, O 39%"}, {"frequency_cm-1": 154, "symmetry": "B3 (∥ a)", "relative_intensity": 0, "raman_active": true, "kinetic_energy": "Sr 68%, O 22%"}, {"frequency_cm-1": 156, "symmetry": "B3 (∥ a)", "relative_intensity": 0, "raman_active": true, "kinetic_energy": "Sr 51%, O 39%"}, {"frequency_cm-1": 158, "symmetry": "B1 (∥ c)", "relative_intensity": 3, "raman_active": true, "kinetic_energy": "O 40%, Sr 34%, Br 21%"}, {"frequency_cm-1": 164, "symmetry": "B1 (∥ c)", "relative_intensity": 0, "raman_active": true, "kinetic_energy": "Sr 55%, O 30%"}, {"frequency_cm-1": 166, "symmetry": "B2 (∥ b)", "relative_intensity": 0, "raman_active": true, "kinetic_energy": "O 71%, Sr 26%", "motion": "turns BO₃ groups"}, {"frequency_cm-1": 169, "symmetry": "B1 (∥ c)", "relative_intensity": 4, "raman_active": true, "kinetic_energy": "O 54%, Sr 38%"}, {"frequency_cm-1": 170, "symmetry": "B2 (∥ b)", "relative_intensity": 0, "raman_active": true, "kinetic_energy": "Sr 74%, O 25%"}, {"frequency_cm-1": 174, "symmetry": "A", "relative_intensity": null, "raman_active": true, "kinetic_energy": "O 57%, Sr 39%"}, {"frequency_cm-1": 176, "symmetry": "B3 (∥ a)", "relative_intensity": 1, "raman_active": true, "kinetic_energy": "O 50%, Br 24%, Sr 21%"}, {"frequency_cm-1": 181, "symmetry": "B3 (∥ a)", "relative_intensity": 2, "raman_active": true, "kinetic_energy": "Sr 57%, O 40%"}, {"frequency_cm-1": 183, "symmetry": "B1 (∥ c)", "relative_intensity": 4, "raman_active": true, "kinetic_energy": "O 76%, Sr 15%"}, {"frequency_cm-1": 184, "symmetry": "A", "relative_intensity": null, "raman_active": true, "kinetic_energy": "Sr 77%, O 22%"}, {"frequency_cm-1": 191, "symmetry": "B1 (∥ c)", "relative_intensity": 1, "raman_active": true, "kinetic_energy": "O 64%, Sr 30%"}, {"frequency_cm-1": 193, "symmetry": "B3 (∥ a)", "relative_intensity": 1, "raman_active": true, "kinetic_energy": "O 59%, Sr 23%"}, {"frequency_cm-1": 195, "symmetry": "B2 (∥ b)", "relative_intensity": 29, "raman_active": true, "kinetic_energy": "O 70%, Sr 20%", "motion": "shifts BO₃ groups"}, {"frequency_cm-1": 200, "symmetry": "A", "relative_intensity": null, "raman_active": true, "kinetic_energy": "O 69%, Sr 30%", "motion": "turns BO₃ groups"}, {"frequency_cm-1": 201, "symmetry": "B3 (∥ a)", "relative_intensity": 11, "raman_active": true, "kinetic_energy": "Sr 40%, O 40%, Br 15%"}, {"frequency_cm-1": 203, "symmetry": "B1 (∥ c)", "relative_intensity": 6, "raman_active": true, "kinetic_energy": "Sr 44%, O 40%"}, {"frequency_cm-1": 205, "symmetry": "A", "relative_intensity": null, "raman_active": true, "kinetic_energy": "O 77%, Sr 17%"}, {"frequency_cm-1": 214, "symmetry": "B2 (∥ b)", "relative_intensity": 5, "raman_active": true, "kinetic_energy": "O 80%, Sr 16%", "motion": "turns BO₃ groups"}, {"frequency_cm-1": 221, "symmetry": "B1 (∥ c)", "relative_intensity": 3, "raman_active": true, "kinetic_energy": "O 71%, Sr 18%"}, {"frequency_cm-1": 221, "symmetry": "B2 (∥ b)", "relative_intensity": 1, "raman_active": true, "kinetic_energy": "O 85%", "motion": "turns BO₃ groups"}, {"frequency_cm-1": 221, "symmetry": "A", "relative_intensity": null, "raman_active": true, "kinetic_energy": "O 80%", "motion": "shifts BO₃ groups"}, {"frequency_cm-1": 224, "symmetry": "B1 (∥ c)", "relative_intensity": 3, "raman_active": true, "kinetic_energy": "O 68%, Sr 22%"}, {"frequency_cm-1": 227, "symmetry": "B2 (∥ b)", "relative_intensity": 0, "raman_active": true, "kinetic_energy": "O 83%"}, {"frequency_cm-1": 231, "symmetry": "B3 (∥ a)", "relative_intensity": 4, "raman_active": true, "kinetic_energy": "O 73%"}, {"frequency_cm-1": 234, "symmetry": "B3 (∥ a)", "relative_intensity": 0, "raman_active": true, "kinetic_energy": "O 50%, Sr 41%"}, {"frequency_cm-1": 241, "symmetry": "B1 (∥ c)", "relative_intensity": 0, "raman_active": true, "kinetic_energy": "O 81%", "motion": "turns BO₃ groups"}, {"frequency_cm-1": 245, "symmetry": "A", "relative_intensity": null, "raman_active": true, "kinetic_energy": "O 86%", "motion": "shifts BO₃ groups"}, {"frequency_cm-1": 245, "symmetry": "B1 (∥ c)", "relative_intensity": 1, "raman_active": true, "kinetic_energy": "O 82%", "motion": "shifts BO₃ groups"}, {"frequency_cm-1": 252, "symmetry": "B2 (∥ b)", "relative_intensity": 0, "raman_active": true, "kinetic_energy": "O 74%, B 15%", "motion": "shifts BO₃ groups"}, {"frequency_cm-1": 257, "symmetry": "B3 (∥ a)", "relative_intensity": 12, "raman_active": true, "kinetic_energy": "O 80%"}, {"frequency_cm-1": 259, "symmetry": "B2 (∥ b)", "relative_intensity": 0, "raman_active": true, "kinetic_energy": "O 75%, B 17%", "motion": "shifts BO₃ groups"}, {"frequency_cm-1": 259, "symmetry": "A", "relative_intensity": null, "raman_active": true, "kinetic_energy": "O 71%, Sr 19%", "motion": "shifts BO₃ groups"}, {"frequency_cm-1": 260, "symmetry": "B3 (∥ a)", "relative_intensity": 5, "raman_active": true, "kinetic_energy": "O 80%"}, {"frequency_cm-1": 287, "symmetry": "B1 (∥ c)", "relative_intensity": 0, "raman_active": true, "kinetic_energy": "O 84%"}, {"frequency_cm-1": 297, "symmetry": "A", "relative_intensity": null, "raman_active": true, "kinetic_energy": "O 94%", "motion": "turns BO₃ groups"}, {"frequency_cm-1": 301, "symmetry": "B2 (∥ b)", "relative_intensity": 0, "raman_active": true, "kinetic_energy": "O 83%", "motion": "shifts BO₃ groups"}, {"frequency_cm-1": 314, "symmetry": "A", "relative_intensity": null, "raman_active": true, "kinetic_energy": "O 86%", "motion": "turns BO₃ groups"}, {"frequency_cm-1": 319, "symmetry": "B1 (∥ c)", "relative_intensity": 10, "raman_active": true, "kinetic_energy": "O 82%", "motion": "turns BO₃ groups"}, {"frequency_cm-1": 334, "symmetry": "B2 (∥ b)", "relative_intensity": 0, "raman_active": true, "kinetic_energy": "O 84%"}, {"frequency_cm-1": 340, "symmetry": "B3 (∥ a)", "relative_intensity": 0, "raman_active": true, "kinetic_energy": "O 82%", "motion": "turns BO₃ groups"}, {"frequency_cm-1": 577, "symmetry": "A", "relative_intensity": null, "raman_active": true, "kinetic_energy": "O 91%", "motion": "bends BO₃ groups"}, {"frequency_cm-1": 581, "symmetry": "B1 (∥ c)", "relative_intensity": 0, "raman_active": true, "kinetic_energy": "O 91%", "motion": "bends BO₃ groups"}, {"frequency_cm-1": 583, "symmetry": "B1 (∥ c)", "relative_intensity": 0, "raman_active": true, "kinetic_energy": "O 90%", "motion": "bends BO₃ groups"}, {"frequency_cm-1": 584, "symmetry": "B3 (∥ a)", "relative_intensity": 0, "raman_active": true, "kinetic_energy": "O 90%", "motion": "bends BO₃ groups"}, {"frequency_cm-1": 585, "symmetry": "B2 (∥ b)", "relative_intensity": 0, "raman_active": true, "kinetic_energy": "O 91%", "motion": "bends BO₃ groups"}, {"frequency_cm-1": 593, "symmetry": "B3 (∥ a)", "relative_intensity": 0, "raman_active": true, "kinetic_energy": "O 91%", "motion": "bends BO₃ groups"}, {"frequency_cm-1": 595, "symmetry": "B1 (∥ c)", "relative_intensity": 0, "raman_active": true, "kinetic_energy": "O 92%", "motion": "bends BO₃ groups"}, {"frequency_cm-1": 596, "symmetry": "B2 (∥ b)", "relative_intensity": 0, "raman_active": true, "kinetic_energy": "O 93%", "motion": "bends BO₃ groups"}, {"frequency_cm-1": 598, "symmetry": "B3 (∥ a)", "relative_intensity": 1, "raman_active": true, "kinetic_energy": "O 92%", "motion": "bends BO₃ groups"}, {"frequency_cm-1": 599, "symmetry": "A", "relative_intensity": null, "raman_active": true, "kinetic_energy": "O 91%", "motion": "bends BO₃ groups"}, {"frequency_cm-1": 602, "symmetry": "B2 (∥ b)", "relative_intensity": 0, "raman_active": true, "kinetic_energy": "O 93%", "motion": "bends BO₃ groups"}, {"frequency_cm-1": 605, "symmetry": "A", "relative_intensity": null, "raman_active": true, "kinetic_energy": "O 90%", "motion": "bends BO₃ groups"}, {"frequency_cm-1": 748, "symmetry": "B1 (∥ c)", "relative_intensity": 8, "raman_active": true, "kinetic_energy": "B 79%, O 21%", "motion": "bends BO₃ groups"}, {"frequency_cm-1": 748, "symmetry": "A", "relative_intensity": null, "raman_active": true, "kinetic_energy": "B 79%, O 21%", "motion": "bends BO₃ groups"}, {"frequency_cm-1": 756, "symmetry": "B3 (∥ a)", "relative_intensity": 1, "raman_active": true, "kinetic_energy": "B 78%, O 22%", "motion": "bends BO₃ groups"}, {"frequency_cm-1": 758, "symmetry": "B2 (∥ b)", "relative_intensity": 0, "raman_active": true, "kinetic_energy": "B 78%, O 22%", "motion": "bends BO₃ groups"}, {"frequency_cm-1": 766, "symmetry": "B1 (∥ c)", "relative_intensity": 0, "raman_active": true, "kinetic_energy": "B 82%, O 17%", "motion": "bends BO₃ groups"}, {"frequency_cm-1": 767, "symmetry": "B2 (∥ b)", "relative_intensity": 11, "raman_active": true, "kinetic_energy": "B 82%, O 18%", "motion": "bends BO₃ groups"}, {"frequency_cm-1": 913, "symmetry": "B3 (∥ a)", "relative_intensity": 0, "raman_active": true, "kinetic_energy": "O 99%", "motion": "stretches B–O symmetrically"}, {"frequency_cm-1": 914, "symmetry": "B1 (∥ c)", "relative_intensity": 0, "raman_active": true, "kinetic_energy": "O 99%", "motion": "stretches B–O symmetrically"}, {"frequency_cm-1": 915, "symmetry": "A", "relative_intensity": null, "raman_active": true, "kinetic_energy": "O 99%", "motion": "stretches B–O symmetrically"}, {"frequency_cm-1": 916, "symmetry": "B2 (∥ b)", "relative_intensity": 0, "raman_active": true, "kinetic_energy": "O 99%", "motion": "stretches B–O symmetrically"}, {"frequency_cm-1": 918, "symmetry": "B3 (∥ a)", "relative_intensity": 0, "raman_active": true, "kinetic_energy": "O 100%", "motion": "stretches B–O symmetrically"}, {"frequency_cm-1": 923, "symmetry": "A", "relative_intensity": null, "raman_active": true, "kinetic_energy": "O 99%", "motion": "stretches B–O symmetrically"}, {"frequency_cm-1": 1189, "symmetry": "A", "relative_intensity": null, "raman_active": true, "kinetic_energy": "B 74%, O 26%", "motion": "stretches B–O antisymmetrically"}, {"frequency_cm-1": 1195, "symmetry": "B3 (∥ a)", "relative_intensity": 100, "raman_active": true, "kinetic_energy": "B 74%, O 26%", "motion": "stretches B–O antisymmetrically"}, {"frequency_cm-1": 1205, "symmetry": "B1 (∥ c)", "relative_intensity": 5, "raman_active": true, "kinetic_energy": "B 73%, O 27%", "motion": "stretches B–O antisymmetrically"}, {"frequency_cm-1": 1216, "symmetry": "A", "relative_intensity": null, "raman_active": true, "kinetic_energy": "B 74%, O 26%", "motion": "stretches B–O antisymmetrically"}, {"frequency_cm-1": 1245, "symmetry": "B3 (∥ a)", "relative_intensity": 5, "raman_active": true, "kinetic_energy": "B 73%, O 27%", "motion": "stretches B–O antisymmetrically"}, {"frequency_cm-1": 1250, "symmetry": "B2 (∥ b)", "relative_intensity": 4, "raman_active": true, "kinetic_energy": "B 72%, O 27%", "motion": "stretches B–O antisymmetrically"}, {"frequency_cm-1": 1261, "symmetry": "B1 (∥ c)", "relative_intensity": 44, "raman_active": true, "kinetic_energy": "B 75%, O 25%", "motion": "stretches B–O antisymmetrically"}, {"frequency_cm-1": 1271, "symmetry": "B1 (∥ c)", "relative_intensity": 15, "raman_active": true, "kinetic_energy": "B 75%, O 25%", "motion": "stretches B–O antisymmetrically"}, {"frequency_cm-1": 1274, "symmetry": "B2 (∥ b)", "relative_intensity": 17, "raman_active": true, "kinetic_energy": "B 75%, O 25%", "motion": "stretches B–O antisymmetrically"}, {"frequency_cm-1": 1278, "symmetry": "B3 (∥ a)", "relative_intensity": 14, "raman_active": true, "kinetic_energy": "B 75%, O 25%", "motion": "stretches B–O antisymmetrically"}, {"frequency_cm-1": 1293, "symmetry": "A", "relative_intensity": null, "raman_active": true, "kinetic_energy": "B 74%, O 26%", "motion": "stretches B–O antisymmetrically"}, {"frequency_cm-1": 1304, "symmetry": "B2 (∥ b)", "relative_intensity": 57, "raman_active": true, "kinetic_energy": "B 74%, O 26%", "motion": "stretches B–O antisymmetrically"}]}, "structure": {"cell": {"a": 10.052, "b": 14.142, "c": 7.584}, "sites": [["Sr", "4a", 0.2423, 0, 0], ["Sr", "4b", 0, 0.3631, 0.25], ["Sr", "4b", 0, 0.6355, 0.25], ["Sr", "8c", 0.1375, 0.1305, 0.4282], ["B", "4a", 0.627, 0, 0], ["B", "8c", 0.1947, 0.2113, 0.0278], ["O", "4a", 0.4887, 0, 0], ["O", "8c", 0.1174, 0.1469, 0.1166], ["O", "8c", 0.1429, 0.2988, 0.986], ["O", "8c", 0.1738, 0.3112, 0.4856], ["O", "8c", 0.1918, 0.498, 0.8399], ["Br", "4b", 0, 0.9378, 0.25]], "relaxed_in": "r²SCAN", "starting_structure": "a calculated one from the Materials Project"}, "ground_state": {"method": "r²SCAN", "program": "dft", "energy_above_hull_meV_per_atom": 10, "magnetic_order": "none"}, "notes_on_the_results": {"notes": ["The Born charges, as means over directions and each element's atoms, are 2.46 for Sr, 1.97 for B, −1.91 for O and −1.08 for Br. A line's dipole needn't follow from the mean Born charges, since their principal values run from 0.40 to 2.86 for B and from −2.72 to −1.21 for O."]}, "run_times": {"this_property": ["r²SCAN DFPT Γ-point phonons, permittivity and Born charges with their ground state (36 atoms, 3×3×3 k-mesh, further k-points of its own for the field's response): 2.6 min on 16 vCPUs (AMD EPYC)."]}}